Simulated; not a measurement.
{"formula": "La2MgIrO6", "space_group": "P2_1/c", "property": "phonon spectrum", "method": {"name": "harmonic phonons by finite displacements in r²SCAN", "program": "The DFT code for the forces and phonopy 4.13 for the interpolation, with our own scripts for the force constants and sums", "known_error": "In our tests of r²SCAN on magnetic insulators, mostly with a U, the highest optical frequency at Γ, without any longitudinal shift, was typically 1% from the measured one and at worst 35% (17 crystals), and the entropy, which lacks the spins' part, up to 22% too low (4)."}, "notes": ["The force constants are from frozen waves at 8 distinct wavevectors, on a superlattice that is at least 11 Å across.", "Its magnetic state has less symmetry than its space group, as has any distortion that comes with it, which can split modes, and where it makes two kinds of one named point, the softer is listed.", "The sums over the modes are given whether or not the crystal survives to each temperature, and leave out anharmonicity, thermal expansion and the spins' part.", "An instability between the calculated wavevectors could be missed, as could a weak one to a uniform strain.", "The Debye temperature is that of a Debye spectrum with the same mean frequency, and can lie far from the usual one, which rests on the sound waves.", "The dispersion's lines are in the reciprocal axes of the conventional cell, and run from Γ up to the wave that doubles the primitive cell. A point with * is interpolated, which is least sure for the lowest branches, and can make a real mode imaginary. The moments make some equivalent directions unlike. Each line is only one of those, and its indices don't say which. Without the LO–TO splitting, its longitudinal modes may be too low at ζ = 0, and any interpolated point is less sure.", "Wavevectors q are in the reciprocal axes of the conventional cell.", "The values leave out spin–orbit coupling.", "The remaining notes are on the crystal's structure and ground state.", "The ground state's band edges weren't searched for again with spin–orbit coupling, so its gap with that may be too wide. The ground state's two gaps alone don't show whether spin–orbit coupling has inverted the bands.", "The magnetic orders were compared without spin–orbit coupling, which is strong on Ir, and can change which is lowest.", "r²SCAN can choose the wrong magnetic order, or give one to a crystal that really has none."], "caution": "Some of these results are doubtful; see the notes after them.", "structure": {"cell": {"a": 5.542, "b": 5.593, "c": 9.712, "beta": 124.29}, "sites": [["La", "4e", 0.2428, 0.0428, 0.7489], ["Mg", "2a", 0, 0, 0], ["Ir", "2d", 0.5, 0, 0.5], ["O", "4e", 0.1703, 0.2054, 0.4574], ["O", "4e", 0.2524, 0.7126, 0.4561], ["O", "4e", 0.3283, 0.0177, 0.2492]], "relaxed_in": "r²SCAN", "starting_structure": "a calculated one from the Materials Project"}, "values": {"has_imaginary_modes": false, "highest_frequency_cm-1": 699, "optical_frequencies_at_gamma_cm-1": [80, 82, 92, 118, 120, 128, 131, 131, 133, 140, 140, 142, 145, 145, 162, 170, 186, 195, 223, 262, 272, 281, 287, 293, 297, 300, 308, 310, 311, 312, 326, 341, 344, 358, 359, 360, 369, 377, 381, 387, 395, 398, 419, 449, 460, 556, 561, 566, 574, 577, 580, 580, 581, 596, 602, 672, 699], "frequencies_at_zone_boundary_cm-1": {"q = (0, 0, 1/2)": [52, 52, 57, 57, 102, 102, 109, 109, 123, 123, 128, 128, 139, 139, 142, 142, 163, 163, 182, 182, 218, 218, 245, 246, 278, 278, 289, 290, 300, 300, 311, 311, 333, 333, 336, 336, 366, 366, 373, 373, 374, 375, 388, 389, 434, 434, 445, 445, 541, 542, 564, 567, 577, 577, 597, 597, 603, 604, 689, 689], "q = (1/2, 1/2, 1/2)": [60, 61, 68, 68, 95, 95, 105, 105, 115, 115, 128, 129, 136, 137, 146, 146, 153, 153, 197, 198, 220, 222, 270, 271, 286, 286, 290, 290, 310, 310, 324, 325, 330, 331, 340, 344, 348, 348, 379, 380, 386, 386, 402, 402, 439, 440, 459, 460, 561, 561, 570, 573, 582, 582, 586, 588, 608, 608, 662, 664], "q = (1/2, 1/2, 0)": [63, 63, 69, 69, 94, 94, 99, 99, 114, 114, 122, 122, 144, 144, 149, 150, 165, 165, 206, 206, 208, 208, 265, 266, 287, 287, 298, 298, 311, 311, 314, 314, 332, 333, 345, 345, 354, 354, 375, 375, 383, 383, 393, 393, 448, 448, 459, 459, 532, 534, 582, 584, 590, 590, 599, 599, 604, 606, 664, 664], "q = (0, 1/2, 0)": [72, 72, 85, 86, 94, 95, 102, 102, 115, 115, 122, 122, 134, 134, 154, 154, 162, 162, 193, 193, 217, 218, 268, 268, 275, 276, 286, 286, 307, 307, 322, 322, 334, 334, 347, 347, 359, 359, 372, 372, 388, 388, 389, 389, 432, 432, 451, 452, 545, 545, 560, 561, 568, 569, 602, 603, 620, 620, 673, 673], "q = (1/2, 0, 1/2)": [73, 73, 85, 85, 90, 90, 109, 109, 116, 116, 131, 131, 136, 136, 152, 152, 162, 162, 184, 184, 212, 212, 242, 242, 269, 270, 291, 292, 304, 304, 317, 318, 333, 333, 348, 349, 357, 358, 370, 370, 379, 380, 388, 388, 446, 447, 458, 459, 538, 538, 563, 564, 571, 572, 597, 597, 630, 631, 677, 677], "q = (0, 1/2, 1/2)": [75, 75, 84, 84, 94, 94, 96, 97, 119, 120, 120, 120, 145, 145, 159, 159, 168, 168, 189, 189, 215, 215, 267, 267, 277, 278, 297, 297, 301, 302, 325, 326, 333, 333, 339, 340, 362, 362, 364, 365, 375, 376, 393, 393, 444, 445, 446, 447, 525, 525, 546, 546, 595, 601, 604, 608, 621, 621, 675, 676], "q = (1/2, 0, 0)": [78, 80, 91, 92, 92, 95, 106, 107, 112, 117, 122, 123, 141, 150, 152, 158, 162, 170, 177, 182, 202, 213, 246, 259, 271, 272, 286, 288, 290, 304, 312, 315, 330, 339, 349, 352, 352, 358, 361, 366, 374, 386, 388, 390, 447, 454, 455, 463, 527, 529, 538, 545, 591, 597, 603, 606, 628, 632, 675, 684]}, "dispersion_cm-1": {"(ζ, 0, 0)": {"ζ = 0": [0, 0, 0, 80, 82, 92, 118, 120, 128, 131, 131, 133, 140, 140, 142, 145, 145, 162, 170, 186, 195, 223, 262, 272, 281, 287, 293, 297, 300, 308, 310, 311, 312, 326, 341, 344, 358, 359, 360, 369, 377, 381, 387, 395, 398, 419, 449, 460, 556, 561, 566, 574, 577, 579, 580, 581, 596, 602, 672, 699], "ζ = 1/4*": [52, 58, 77, 83, 90, 95, 106, 117, 122, 126, 128, 131, 137, 141, 144, 144, 148, 170, 178, 178, 199, 224, 245, 263, 278, 280, 283, 284, 294, 310, 315, 318, 328, 336, 338, 344, 358, 362, 366, 371, 373, 382, 387, 392, 419, 443, 446, 463, 536, 545, 550, 559, 586, 591, 593, 597, 613, 616, 676, 691], "ζ = 1/2": [78, 80, 91, 92, 92, 95, 106, 107, 112, 117, 122, 123, 141, 150, 152, 158, 162, 170, 177, 182, 202, 213, 246, 259, 271, 272, 286, 288, 290, 304, 312, 315, 330, 339, 349, 352, 352, 358, 361, 366, 374, 386, 388, 390, 447, 454, 455, 463, 527, 529, 538, 545, 591, 597, 603, 606, 628, 632, 675, 684]}, "(0, ζ, 0)": {"ζ = 0": [0, 0, 0, 80, 82, 92, 118, 120, 128, 131, 131, 133, 140, 140, 142, 145, 145, 162, 170, 186, 195, 223, 262, 272, 281, 287, 293, 297, 300, 308, 310, 311, 312, 326, 341, 344, 358, 359, 360, 369, 377, 381, 387, 395, 398, 419, 449, 460, 556, 561, 566, 574, 577, 579, 580, 581, 596, 602, 672, 699], "ζ = 1/4*": [41, 49, 60, 80, 92, 99, 110, 117, 121, 123, 127, 130, 136, 137, 142, 148, 152, 165, 181, 188, 203, 234, 249, 279, 281, 285, 285, 287, 299, 310, 316, 318, 324, 338, 340, 345, 360, 363, 367, 372, 383, 385, 386, 395, 398, 423, 446, 465, 551, 555, 557, 566, 573, 574, 594, 596, 606, 608, 672, 690], "ζ = 1/2": [72, 72, 85, 86, 94, 95, 102, 102, 115, 115, 122, 122, 134, 134, 154, 154, 162, 162, 193, 193, 217, 218, 268, 268, 275, 276, 286, 286, 307, 307, 322, 322, 334, 334, 347, 347, 359, 359, 372, 372, 388, 388, 389, 389, 432, 432, 451, 452, 545, 545, 560, 561, 568, 569, 602, 603, 620, 620, 673, 673]}, "(0, 0, ζ)": {"ζ = 0": [0, 0, 0, 80, 82, 92, 118, 120, 128, 131, 131, 133, 140, 140, 142, 145, 145, 162, 170, 186, 195, 223, 262, 272, 281, 287, 293, 297, 300, 308, 310, 311, 312, 326, 341, 344, 358, 359, 360, 369, 377, 381, 387, 395, 398, 419, 449, 460, 556, 561, 566, 574, 577, 579, 580, 581, 596, 602, 672, 699], "ζ = 1/4*": [28, 28, 59, 74, 75, 95, 117, 117, 125, 129, 130, 133, 135, 141, 143, 147, 152, 162, 175, 186, 201, 229, 244, 263, 280, 286, 291, 292, 295, 301, 309, 315, 323, 331, 338, 343, 361, 363, 363, 371, 377, 384, 389, 393, 402, 429, 446, 456, 544, 557, 564, 567, 576, 577, 592, 596, 597, 600, 679, 696], "ζ = 1/2": [52, 52, 57, 57, 102, 102, 109, 109, 123, 123, 128, 128, 139, 139, 142, 142, 163, 163, 182, 182, 218, 218, 245, 246, 278, 278, 289, 290, 300, 300, 311, 311, 333, 333, 336, 336, 366, 366, 373, 373, 374, 375, 388, 389, 434, 434, 445, 445, 541, 542, 564, 567, 577, 577, 597, 597, 603, 604, 689, 689]}}, "density_of_states": {"bin_width_cm-1": 40, "percent_of_modes": [0, 5, 11, 12, 5, 4, 5, 10, 10, 11, 2, 5, 0, 5, 7, 4, 2, 1]}, "mean_frequency_cm-1": 318, "mean_frequency_by_element_cm-1": {"La": 123, "Mg": 345, "Ir": 191, "O": 399}, "debye_temperature_of_the_mean_frequency_K": 609, "widest_gap_cm-1": 57, "branch_groups": [{"branches": 48, "range_cm-1": [0, 468], "kinetic_energy_percent": {"O": 51, "La": 25, "Mg": 12, "Ir": 12}}, {"branches": 10, "range_cm-1": [525, 632], "kinetic_energy_percent": {"O": 95}}, {"branches": 2, "range_cm-1": [662, 699], "kinetic_energy_percent": {"O": 97}}], "zero_point_energy_meV_per_atom": 59.1, "vibrational_free_energy_meV_per_atom": {"50 K": 59, "100 K": 57, "200 K": 46, "298 K": 28, "600 K": -67, "1000 K": -249}, "vibrational_entropy_J_per_K_mol_atoms": {"50 K": 1.6, "100 K": 5.8, "200 K": 14.5, "298 K": 21.8, "600 K": 37.3, "1000 K": 49.5}, "isochoric_heat_capacity_J_per_K_mol_atoms": {"50 K": 3.6, "100 K": 8.9, "200 K": 16.3, "298 K": 20.0, "600 K": 23.5, "1000 K": 24.4}, "isochoric_specific_heat_at_298_K_J_per_g_K": 0.339, "mean_on_site_force_constant_N_per_m": {"La": 157, "Mg": 179, "Ir": 614, "O": 173}, "rms_displacement_along_one_axis_at_298_K_Å": {"La": 0.075, "Mg": 0.068, "Ir": 0.053, "O": 0.085}, "rms_displacement_along_one_axis_at_0_K_Å": {"La": 0.034, "Mg": 0.047, "Ir": 0.025, "O": 0.057}, "rms_displacement_by_axis_at_298_K_Å": {"La": {"a": 0.074, "b": 0.077, "c": 0.075}, "Mg": {"a": 0.067, "b": 0.069, "c": 0.068}, "Ir": {"a": 0.052, "b": 0.055, "c": 0.053}, "O": {"a": 0.081, "b": 0.087, "c": 0.085}}}, "ground_state": {"method": "r²SCAN", "program": "dft", "energy_above_hull_meV_per_atom": 0, "magnetic_order": "antiferromagnetic"}, "notes_on_the_results": {"notes": ["With so small a gap the electrons are smeared by 0.15 eV, as a metal's are, which can put some of them across it.", "The band gap in r²SCAN is too small for Born charges, so the LO–TO splitting is left out near Γ, and the top of each band of modes may be too low. So may the highest frequency, and any gap between the bands may be too wide or not be real.", "The zone's boundary is listed only where a wave doubles the cell. The softest mode there has 60% of its kinetic energy on La, 23% on Ir and 14% on O.", "The forces are those of its calculated antiferromagnetic order at 0 K.", "The remaining notes are on the crystal's structure and ground state.", "Without a U, the gap in r²SCAN of a compound with moments on an open d shell can be several times too narrow.", "Spin–orbit coupling takes the ground state's largest spin moment from 0.44 to 0.27 μB."]}, "run_times": {"this_property": ["r²SCAN single point, 289 runs (spin-polarised): from 64 s (40 atoms, 96 k-points) to 5.8 min (80 atoms, 48 k-points) on 16 vCPUs, summing to 15 h.", "phonopy, phonon spectrum and thermal properties from given force constants (20 atoms): 3 s on 4 vCPUs (Intel Xeon).", "phonopy, phonon density of states from given force constants (20 atoms): 2 s on 4 vCPUs (Intel Xeon).", "phonopy, phonon dispersion from given force constants (20 atoms): 1 s on 4 vCPUs (Intel Xeon).", "Together these used 234 vCPU-hours."]}}